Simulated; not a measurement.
{"property": "migration barrier, by several methods", "host": "La2O3", "host_structure": "hexagonal", "defect": "interstitial Na", "charge": 1, "unpaired_electrons": 0, "definition": "The highest point of the lowest path that was found on which the guest can travel without end in at least one direction, counted from the defect's lowest form (a form is a relaxed local minimum), at a fixed charge and spin. As for diffusion in equilibrium, the path needn't pass through that form, though a guest that starts there has to get out of it first. The guest may take a host atom's site while that atom stays beside it (within 3.3 Å for the lowest form, unless the path has a lower one, and about 4.7 Å on the way, or 0.3 Å more in the larger cell). It leaves out the energy to form the defect, and any trapping at others. That path is r²SCAN's, for travel within the (0 0 1) plane. Only this charge was tried. It needn't be the stable one at a given Fermi level.", "in_every_method": "The structures are r²SCAN's, in fixed supercells on the host's r²SCAN lattice, and the other methods' values are at those. A method shares the doubts of those that it builds on. There is no zero-point, thermal or spin–orbit term, and the two functionals have no added dispersion term. The values are for supercells with no spin polarisation, and a state with opposite moments on two parts of the defect can be lower. A charged cell has a uniform background, and no correction, which would nearly cancel in a barrier.", "check_against_measurements": "The only measured barriers of interstitials in oxides were of H, Li and He in TiO₂, SnO₂ and In₂O₃. The methods agreed far better with each other than with those. The search can miss a lower form or path, which no later method would mend, and a measured barrier can include trapping or be along a harder direction.", "methods": [{"method": "r²SCAN", "program": "dft", "how": "Plane-wave PAW DFT, on the host's r²SCAN lattice, with the supercell fixed and all atoms free. Forms were relaxed from many starts and joined by climbing-image elastic bands, in r²SCAN at 420 eV, in 90 sites with one mean-value k-point. The search then went on from its low forms and hops in 240 sites with the Γ point. In all it took 65 relaxations and 30 bands in r²SCAN. r²SCAN's barrier is from single points on the deciding structures, at 520 eV with one mean-value k-point. Those runs were made earlier, and aren't among the times below.", "known_error": "It missed 5 measured barriers in oxides by 0.42 eV on average (at worst 1.16 too low).", "barrier_eV": 1.58}, {"method": "HSE06", "program": "dft", "how": "r²SCAN's value, plus the change from r²SCAN to HSE06 in self-consistent single points, in 90 sites at 520 eV with one mean-value k-point.", "known_error": "It missed 5 measured barriers in oxides by 0.44 eV on average (at worst 1.17 too low).", "barrier_eV": 1.46}, {"method": "RPA+ on r²SCAN's orbitals", "program": "dft", "how": "r²SCAN's value, plus the change from r²SCAN to exact exchange with random-phase correlation and a local short-range correction, evaluated once on r²SCAN's orbitals. That is for the whole cell of 90 sites at 500 eV, without the cores' correlation, at the one k-point (½, ½, 0).", "known_error": "It missed 5 measured barriers in oxides by 0.47 eV on average (at worst 1.16 too low). Another k-point moved its change by up to 0.24 eV in a test with a small gap, and by 0.03 or less in four others.", "barrier_eV": 1.73, "each_run_with_its_scf": ["32.7 minutes on 32 vCPUs, with 26 GiB", "37.4 minutes on 32 vCPUs, with 26 GiB"]}, {"method": "RPA+ on HSE06's orbitals", "program": "dft", "how": "HSE06's value, plus the change from HSE06 to exact exchange with random-phase correlation and a local short-range correction, evaluated once on HSE06's orbitals. That is for the whole cell of 90 sites at 500 eV, without the cores' correlation, at the one k-point (½, ½, 0).", "known_error": "It missed 5 measured barriers in oxides by 0.47 eV on average (at worst 1.16 too low). Other k-points moved its change by up to 0.05 eV in five hops in Si and Ge.", "barrier_eV": 1.73, "each_run_with_its_scf": ["43.7 minutes on 32 vCPUs, with 42 GiB", "37.5 minutes on 32 vCPUs, with 42 GiB"]}, {"method": "CCSD(T) embedded in RPA+", "program": "dft", "how": "The value in RPA+ on HSE06's orbitals, plus the change when coupled cluster with singles, doubles and perturbative triples replaces it for a region around the defect, in the same cell and at the same k-point. It keeps about 8 to 11 virtual natural orbitals for each occupied one, with an MP2 correction for more. The rest of the crystal stays in RPA+.", "known_error": "It missed 5 measured barriers in oxides by 0.46 eV on average (at worst 1.13 too low). A larger region or more virtual orbitals moved it by up to 0.03 eV in five simple closed-shell hops.", "why_null": "It wasn't run, since a region of whole shells, with all the nearest neighbours of the atoms that change, would have over about 48 occupied orbitals, the limit that was set for these machines' memory.", "barrier_eV": null}], "structures": {"about": "r²SCAN's places in the smaller cell, in Å, of the atoms near the change, at the minimum and then at the saddle, where like atoms are paired by nearness. The saddle needn't lie beside the minimum, so the arrows needn't show a single hop, and an atom's periodic image may be nearer to the guest than the place that is shown.", "unit_cell_ang": [[3.936, 0.0, 0.0], [-1.968, 3.408, 0.0], [0.0, 0.0, 6.124]], "supercell_ang": [[-5.904, 10.225, 0.0], [-5.904, -10.225, 0.0], [0.0, 6.817, 12.248]], "atoms": ["Na 0.00 0.00 0.00 → 1.49 0.86 -0.10", "O 1.91 1.11 -0.91 → 1.94 1.12 -2.06", "La 2.05 1.19 1.64 → 2.04 1.19 2.35", "O 1.92 -1.11 0.90 → 1.99 -0.95 0.88", "O 0.00 2.21 0.91 → 0.18 2.20 0.88", "O 3.95 2.28 0.87 → 3.61 2.09 0.77", "La 3.91 2.26 -1.56 → 3.97 2.30 -1.66", "O -1.92 -1.11 0.90 → -1.93 -1.11 0.89", "O 0.00 -2.21 -0.91 → 0.07 -2.26 -0.92", "O -1.92 1.11 -0.91 → -1.92 1.20 -0.92", "La 0.00 2.37 -1.64 → -0.15 2.42 -1.81", "O 1.99 3.38 3.04 → 2.02 3.48 3.08", "O 3.92 0.04 3.03 → 4.02 0.01 3.08", "La 2.05 -1.18 -1.64 → 2.02 -1.34 -1.80", "La 1.95 1.13 -4.59 → 1.95 1.13 -4.52", "O 0.00 0.00 3.11 → -0.02 -0.01 3.09", "O 1.96 1.14 5.24 → 1.99 1.15 5.05", "O 0.00 0.00 -3.11 → -0.33 -0.19 -3.21", "O 1.93 3.42 -3.04 → 1.95 3.77 -3.16", "O 3.92 -0.04 -3.04 → 4.24 -0.19 -3.15", "La 0.00 -2.37 1.64 → 0.06 -2.21 1.52", "La -2.06 1.19 1.63 → -1.89 1.16 1.52", "La -2.05 -1.19 -1.64 → -1.96 -1.13 -1.57", "La 3.94 2.28 4.59 → 4.05 2.34 4.68"]}, "run_times": ["r²SCAN single point, in the DFT code, 2 runs (91 atoms): 16 s each on 16 vCPUs (AMD EPYC).", "HSE06 single point, in the DFT code, 2 runs (91 atoms): 75 to 109 s each on 16 vCPUs (AMD EPYC).", "RPA+ single point on r²SCAN's orbitals, in the DFT code, 2 runs (91 atoms): 1,962 to 2,243 s each on 32 vCPUs (AMD EPYC).", "RPA+ single point on HSE06's orbitals, in the DFT code, 2 runs (91 atoms): 2,253 to 2,623 s each on 32 vCPUs (AMD EPYC)."]}